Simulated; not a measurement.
{"formula": "Sr6Cu(CN2)2N3", "space_group": "P2_1/c", "property": "electric field gradients and quadrupole couplings", "method": {"name": "r²SCAN", "program": "dft", "known_error": "In our tests on 74 crystals, 83 quadrupole couplings of various elements lay typically 10% from the measured ones, and within 25% four times in five, though small ones can be far off."}, "notes": ["The gradients are for atoms at rest. Vzz is the tensor's principal value of largest size. A coupling is the size of eQVzz/h, for the isotope's tabulated quadrupole moment Q (Stone, IAEA, INDC(NDS)-0833, 2021). A site's number counts its element's sites in the structure's order.", "The remaining notes are on the crystal's structure and ground state.", "The gap in r²SCAN is typically 20 to 30% too narrow, by our tests."], "caution": "Some of these results are doubtful; see the notes after them.", "structure": {"cell": {"a": 3.847, "b": 9.885, "c": 14.662, "beta": 92.04}, "sites": [["Sr", "4e", 0.0075, 0.0723, 0.6092], ["Sr", "4e", 0.467, 0.2458, 0.4446], ["Sr", "4e", 0.4683, 0.1022, 0.1666], ["Cu", "2a", 0, 0, 0], ["C", "4e", 0.1703, 0.7282, 0.7165], ["N", "2d", 0.5, 0, 0.5], ["N", "4e", 0.0142, 0.6683, 0.1924], ["N", "4e", 0.021, 0.6706, 0.4445], ["N", "4e", 0.3554, 0.6327, 0.7416]], "relaxed_in": "r²SCAN", "starting_structure": "a calculated one from the Open Quantum Materials Database"}, "values": {"sites": {"Sr1": {"Vzz_1e21_V_per_m2": 4.79, "asymmetry": 0.67, "isotope": "87Sr", "quadrupole_coupling_size_MHz": 35.3, "highest_NQR_line_MHz": 5.67}, "Sr2": {"Vzz_1e21_V_per_m2": 4.91, "asymmetry": 0.44, "isotope": "87Sr", "quadrupole_coupling_size_MHz": 36.2, "highest_NQR_line_MHz": 5.94}, "Sr3": {"Vzz_1e21_V_per_m2": 9.17, "asymmetry": 0.16, "isotope": "87Sr", "quadrupole_coupling_size_MHz": 67.6, "highest_NQR_line_MHz": 11.2}, "Cu": {"Vzz_1e21_V_per_m2": -12.4, "asymmetry": 0.05, "Vzz_axis": "towards a neighbouring N", "isotope": "63Cu", "quadrupole_coupling_size_MHz": 66.2, "highest_NQR_line_MHz": 33.1}, "C": {"Vzz_1e21_V_per_m2": -3.8, "asymmetry": 0.05}, "N1": {"Vzz_1e21_V_per_m2": 0.64, "asymmetry": 0.95, "isotope": "14N", "quadrupole_coupling_size_MHz": 0.319, "highest_NQR_line_MHz": 0.315}, "N2": {"Vzz_1e21_V_per_m2": 1.1, "asymmetry": 0.81, "isotope": "14N", "quadrupole_coupling_size_MHz": 0.542, "highest_NQR_line_MHz": 0.516}, "N3": {"Vzz_1e21_V_per_m2": 2.26, "asymmetry": 0.67, "isotope": "14N", "quadrupole_coupling_size_MHz": 1.12, "highest_NQR_line_MHz": 1.03}, "N4": {"Vzz_1e21_V_per_m2": 1.21, "asymmetry": 0.87, "isotope": "14N", "quadrupole_coupling_size_MHz": 0.599, "highest_NQR_line_MHz": 0.579}}}, "ground_state": {"method": "r²SCAN", "program": "dft", "energy_above_hull_meV_per_atom": 0, "magnetic_order": "none"}, "notes_on_the_results": {"notes": ["Among the atoms of Cu, Vzz lies along 2 different directions.", "By Löwdin's projections, Cu's d orbitals hold 9.58 electrons, and dxy + dx²−y² − (dxz + dyz)/2 − dz² is +0.28, with z along the axis of Vzz. These counts move charge from anions to cations, so they compare only between sites with like neighbours, and to about 0.03 electron. A positive imbalance makes Vzz more positive, but uneven p orbitals, which aren't counted, often outweigh it.", "Where the asymmetry is near 1, Vzz's sign and axis say little."]}, "run_times": {"this_property": ["r²SCAN single point with electric field gradients (32 atoms, 72 k-points): 18 s on 16 vCPUs (AMD EPYC).", "r²SCAN single point (32 atoms, 72 k-points): 30 s on 16 vCPUs (AMD EPYC).", "Together these used 13 vCPU-minutes."]}}